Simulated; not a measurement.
{"what": "The least recoil energy that knocks AlCl off a surface, as in sputtering and in the ion step of plasma atomic layer etching", "surface": "chlorinated α-Al₂O₃(0001), with 5.1 terminal Cl and 5.1 bridging OH per nm²", "kick": "It's given to the group AlCl, led by its Al, along the outward normal. All its atoms get the same velocity, whereas a real collision usually hits one. Of a recoil of the Al alone, only 43% would be the motion of the group as a whole, so its threshold could be quite different.", "series": "Other records change the material, its ending, the modifier, its coverage, the kicked atoms or the angle.", "method": "Born–Oppenheimer molecular dynamics in plane-wave PAW DFT, with r²SCAN in VASP, a cutoff of 400 eV and no dipole correction. It has Γ alone, Gaussian smearing of 0.08 eV, whose free energy it follows, and the PAW files Al, Cl, H and O.", "search": "The kicked atoms are given one common velocity, and the rest start still, at 0 K. Velocity Verlet moves them on VASP's forces, with no thermostat and a time step that keeps each move under about 0.1 Å. As bonds stretch, the electrons are solved again from spin-polarised starts, and a lower state is taken. A trial near the threshold then goes back to about where that state became the lower. The energy that it still gains is added to the outward motion of the kicked atoms and their ligands. A trial ends once the leading atom has turned back, or has come clear, with whatever it carries, by 2.5 Å more than the covalent radii's sum and at least 4 Å, or by 0.8 Å less once it's over the whole slab and pulled by under 0.2 eV/Å. One that does neither in 1.6 ps or 700 steps, or that nears the slab's next image, counts as not leaving. One that is clear counts as leaving if it has energy to spare. That is its kinetic energy along the normal, less the binding that remains and the numerical drift of the total energy, of which a hot molecule, or one with atoms that weren't kicked, is charged only its rise's share. The binding comes from the slab and the fragment calculated apart, each neutral and as it stands. Kicks are tried until one that takes it off and one that doesn't lie within 6%. That assumes that a stronger kick never does less, which can fail where the atom runs into others or can take them with it. Where that seemed likely, a weaker kick was tried too.", "limits": "This is one site and one direction, and counts only the first flight. What leaves is taken to be neutral, and the electrons stay in their lowest state that was found. Their total spin is free to change, which a real flight may be too quick for, and would then cost more. There are no vibrations, which would spread the threshold, and no spin–orbit coupling, which would lower it for a heavy open-shell atom. It isn't the ion energy at which sputtering begins, since an ion passes on only part of its energy, and that has to be turned outwards.", "check_against_measurements": "Three thresholds in r²SCAN were checked against electron-beam damage. A threshold's largest part is the energy to free an atom, which was checked by 24 elements' cohesive energies, without zero-point or spin–orbit terms. In r²SCAN those are a mean of 0.36 eV (6%) off, and the differences between elements 0.51 eV (25%), of which 94% have the right sign. The three thresholds meet the marks that were set beforehand, and those differences miss theirs, of 20%. Neither check has a surface of this sort, so it's unchecked.", "slab": "Al₅₆Cl₁₄H₁₄O₈₄, over 137 Å². The slab was cut from the bulk crystal, with 4 Al–O₃–Al layers, of which the lowest is held. One HCl was split at each outer Al. Its back has the same ending, which is held too. Its lattice is r²SCAN+rVV10's, from our DFT code. Its free atoms were relaxed in r²SCAN in VASP, to a largest force of 0.03 eV/Å.", "threshold_in_r²SCAN": {"eV": 20.1, "between_eV": [19.56, 20.64], "found": "as the middle of those two kicks, to within 2.7%", "the_Al_leaves_just_above_it_as": "AlCl", "ratio_to_the_frozen_removal_energy": 1.83}, "doubts": ["Some of these results are doubtful; see the notes after them."], "the_kicked_atoms": {"about": "In r²SCAN, before the kick. Bonds are judged by distance, up to 1.25 times the covalent radii's sum, but none is counted between a compound's cations, and only one for an H on a non-metal. Bader's charges scatter by about 0.1 e between like atoms.", "kicked_mass_Da": 62.4, "depth_of_the_Al_under_the_highest_atom_Å": 2.09, "bonds_to_the_rest_Å": {"Al–O": [1.74, 1.75, 1.84]}, "bonds_within_the_group_Å": {"Al–Cl": [2.09]}, "Bader_charges_e": {"the_kicked_Al": 2.45, "the_whole_group": 1.66, "mean_of_the_atoms_that_hold_it": {"O": -1.61}}, "the_slab's_gap_on_these_k_points_eV": 6.02}, "frozen_removal_energy": {"about": "The energy to take the kicked atoms far away with every atom frozen, theirs and the slab's, as single points on the r²SCAN structure. The slab and the free atoms are each neutral, and each the lowest that a few starting spins led to. The other methods start from r²SCAN's electronic states, and only rVV10 has long-range dispersion. Nothing relaxes, so it's more than a desorption energy.", "eV": {"r²SCAN": 10.96, "r²SCAN+rVV10": 11.25, "PBEsol": 10.71, "RPBE": 9.44, "HSE06": 10.68}, "the_methods": "agree that it costs energy", "spread_eV": 1.82, "spread_%_of_r²SCAN's": 16.6, "moments_in_r²SCAN_μB": {"free AlCl": 0, "the slab that is left": 2.0}}, "trials_in_r²SCAN": [{"kick_eV": 15.65, "outcome": "the Al turned back", "kicked_atoms_that_tore_off_the_Al": ["Cl"], "others_that_flew_clear_and_were_taken_out": ["Cl, with 1.39 eV along the normal"], "after_fs": 76, "steps_calculated": 56, "highest_rise_of_the_group's_centre_Å": 2.34, "gained_by_changes_of_spin_state_eV": 0.03, "drift_of_the_total_energy_%_of_the_kick": 1.1}, {"kick_eV": 19.56, "outcome": "Al comes clear, but would fall back", "kicked_atoms_that_tore_off_the_Al": ["Cl"], "others_that_flew_clear_and_were_taken_out": ["Cl, with 2.49 eV along the normal"], "after_fs": 197, "steps_calculated": 148, "highest_rise_of_the_group's_centre_Å": 5.45, "kinetic_energy_along_the_normal_eV": 0.4, "binding_that_remains_eV": 2.9, "spare_eV": -2.63, "gained_by_changes_of_spin_state_eV": 0.07, "drift_of_the_total_energy_%_of_the_kick": 0.7}, {"kick_eV": 20.64, "outcome": "AlCl leaves", "after_fs": 73, "steps_calculated": 58, "highest_rise_of_the_group's_centre_Å": 3.84, "kinetic_energy_along_the_normal_eV": 5.36, "binding_that_remains_eV": 0.98, "spare_eV": 4.29, "gained_by_changes_of_spin_state_eV": 0.02, "drift_of_the_total_energy_%_of_the_kick": 0.6}, {"kick_eV": 21.66, "outcome": "AlCl leaves", "after_fs": 63, "steps_calculated": 51, "highest_rise_of_the_group's_centre_Å": 3.62, "kinetic_energy_along_the_normal_eV": 6.88, "binding_that_remains_eV": 0.77, "spare_eV": 6.0, "gained_by_changes_of_spin_state_eV": 0.04, "drift_of_the_total_energy_%_of_the_kick": 0.6}], "the_slowest_flight_that_left": {"about": "In r²SCAN, after the kick of 20.64 eV. The rise, the kinetic energy and the pull are along the normal, for the centre of mass of the kicked atoms with any ligands that hung on them, less any that have broken away. Their moment is that within the PAW spheres, which hold only part of it.", "columns": ["fs", "rise_Å", "kinetic_energy_eV", "the_cell's_potential_energy_eV", "pull_back_eV_per_Å", "moment_μB"], "rows": [[6.78, 0.53, 18.7, 1.82, 6.4, 0.0], [13.74, 1.04, 15.01, 4.87, 7.8, 0.0], [21.14, 1.51, 11.4, 7.91, 7.39, 0.0], [30.76, 2.03, 7.97, 11.08, 4.48, 0.27], [41.26, 2.52, 6.6, 12.65, 2.21, 0.56], [53.26, 3.04, 5.69, 13.73, 1.02, 0.49], [65.26, 3.54, 5.44, 14.04, 0.29, 0.45]], "hardest_pull_eV_per_Å": 7.81, "at_a_rise_of_Å": 1.12, "as_AlCl_comes_clear": {"angle_from_the_normal_deg": 3, "kinetic_energy_of_its_sideways_motion_eV": 0.02, "kinetic_energy_of_its_rotation_and_vibration_eV": 0.04, "kinetic_energy_of_the_slab_eV": 1.4, "largest_move_of_an_atom_of_the_slab_Å": 0.51}}, "tests_of_the_method": {"The frozen removal energy in r²SCAN on a shifted 2×2 mesh": {"eV": 10.97, "difference_eV": 0.0, "difference_%": 0.0}}, "structure": {"about": "In Å, with atoms counted from 0.", "cell": [[12.576, 0.0, 0.0], [-6.288, 10.891, 0.0], [0.0, 0.0, 26.0]], "symbols": ["Cl", "Cl", "Cl", "Cl", "Cl", "Cl", "Cl", "H", "H", "H", "H", "H", "H", "H", "Al", "Al", "Al", "Al", "Al", "Al", "Al", "O", "O", "O", "O", "O", "O", "O", "O", "O", "O", "O", "O", "O", "O", "O", "O", "O", "O", "O", "O", "O", "Al", "Al", "Al", "Al", "Al", "Al", "Al", "Al", "Al", "Al", "Al", "Al", "Al", "Al", "O", "O", "O", "O", "O", "O", "O", "O", "O", "O", "O", "O", "O", "O", "O", "O", "O", "O", "O", "O", "O", "Al", "Al", "Al", "Al", "Al", "Al", "Al", "Al", "Al", "Al", "Al", "Al", "Al", "Al", "O", "O", "O", "O", "O", "O", "O", "O", "O", "O", "O", "O", "O", "O", "O", "O", "O", "O", "O", "O", "O", "Al", "Al", "Al", "Al", "Al", "Al", "Al", "Al", "Al", "Al", "Al", "Al", "Al", "Al", "O", "O", "O", "O", "O", "O", "O", "O", "O", "O", "O", "O", "O", "O", "O", "O", "O", "O", "O", "O", "O", "Al", "Al", "Al", "Al", "Al", "Al", "Al", "H", "H", "H", "H", "H", "H", "H", "Cl", "Cl", "Cl", "Cl", "Cl", "Cl", "Cl"], "positions": [[7.958, 1.451, 2.0], [2.557, 7.667, 2.0], [7.07, 6.114, 2.0], [-1.926, 9.218, 2.0], [3.473, 2.996, 2.0], [-1.035, 4.543, 2.0], [6.163, 10.778, 2.001], [9.84, 2.75, 3.829], [4.453, 8.972, 3.831], [0.86, 5.86, 3.831], [-3.632, 7.416, 3.831], [-0.038, 10.528, 3.832], [1.761, 1.189, 3.833], [5.354, 4.301, 3.833], [3.446, 3.079, 4.087], [-1.046, 4.635, 4.087], [-1.944, 9.303, 4.087], [7.04, 6.192, 4.087], [2.547, 7.748, 4.087], [6.141, 10.86, 4.087], [7.937, 1.525, 4.087], [0.312, 5.756, 4.629], [3.905, 8.868, 4.629], [-0.585, 10.424, 4.63], [4.805, 4.2, 4.631], [9.296, 2.645, 4.631], [1.212, 1.088, 4.631], [-4.177, 7.312, 4.631], [5.598, 6.847, 4.8], [2.005, 3.735, 4.8], [10.987, 0.624, 4.8], [-3.385, 9.958, 4.801], [-2.487, 5.291, 4.801], [6.496, 2.179, 4.801], [1.106, 8.403, 4.801], [1.988, 10.87, 4.827], [2.886, 6.202, 4.827], [6.479, 9.314, 4.828], [7.378, 4.646, 4.828], [-1.605, 7.758, 4.828], [-0.706, 3.09, 4.828], [3.785, 1.535, 4.829], [4.44, 5.794, 5.639], [3.542, 10.462, 5.64], [0.847, 2.682, 5.64], [-0.051, 7.35, 5.64], [-4.543, 8.906, 5.64], [5.338, 1.126, 5.641], [8.931, 4.238, 5.641], [10.819, 2.076, 5.984], [5.428, 8.299, 5.984], [1.836, 5.188, 5.984], [0.937, 9.856, 5.985], [-2.656, 6.744, 5.984], [2.734, 0.52, 5.985], [6.327, 3.632, 5.985], [2.512, 9.414, 6.879], [-1.082, 6.302, 6.88], [-0.183, 1.634, 6.879], [4.308, 0.078, 6.88], [3.41, 4.746, 6.879], [7.901, 3.19, 6.88], [7.003, 7.858, 6.88], [1.356, 6.769, 6.911], [10.339, 3.658, 6.912], [2.254, 2.102, 6.912], [6.746, 0.546, 6.912], [4.949, 9.881, 6.911], [-3.136, 8.325, 6.912], [5.847, 5.214, 6.911], [0.627, 4.076, 6.923], [9.609, 0.964, 6.922], [-0.271, 8.744, 6.923], [4.22, 7.188, 6.922], [-4.763, 10.299, 6.923], [5.118, 2.52, 6.923], [8.711, 5.632, 6.923], [-0.911, 4.671, 7.737], [8.071, 1.559, 7.737], [2.681, 7.783, 7.737], [3.58, 3.115, 7.738], [-1.81, 9.338, 7.738], [12.562, 0.004, 7.737], [7.173, 6.227, 7.738], [0.915, 2.585, 8.243], [0.017, 7.253, 8.243], [3.61, 10.364, 8.242], [4.509, 5.697, 8.243], [9.0, 4.141, 8.243], [-4.474, 8.809, 8.243], [5.407, 1.029, 8.243], [-0.623, 3.18, 9.058], [-1.522, 7.847, 9.059], [2.97, 6.291, 9.058], [8.36, 0.068, 9.059], [3.868, 1.624, 9.059], [6.562, 9.403, 9.059], [7.461, 4.736, 9.059], [1.343, 8.267, 9.069], [2.241, 3.599, 9.069], [11.224, 0.488, 9.069], [6.733, 2.043, 9.069], [-2.25, 5.155, 9.069], [-3.149, 9.823, 9.069], [5.834, 6.711, 9.069], [0.188, 5.622, 9.102], [9.171, 2.51, 9.102], [-0.71, 10.289, 9.102], [3.781, 8.733, 9.102], [1.086, 0.954, 9.102], [8.272, 7.178, 9.102], [4.68, 4.066, 9.102], [10.744, 2.069, 10.002], [1.761, 5.18, 10.001], [0.863, 9.847, 10.002], [-2.73, 6.736, 10.002], [2.66, 0.512, 10.002], [5.354, 8.292, 10.002], [6.253, 3.624, 10.002], [-0.842, 4.576, 10.334], [8.14, 1.464, 10.335], [2.75, 7.688, 10.334], [-1.741, 9.244, 10.335], [3.649, 3.02, 10.335], [7.241, 6.132, 10.335], [-6.233, 10.8, 10.335], [0.709, 4.161, 11.155], [-0.19, 8.828, 11.155], [5.2, 2.605, 11.155], [9.692, 1.049, 11.155], [4.302, 7.273, 11.155], [-4.681, 10.384, 11.155], [8.793, 5.717, 11.155], [-2.9, 8.192, 11.181], [-2.001, 3.525, 11.181], [1.592, 6.636, 11.18], [6.981, 0.413, 11.181], [2.49, 1.968, 11.181], [6.083, 5.08, 11.181], [5.184, 9.748, 11.181], [2.384, 9.278, 11.353], [3.283, 4.611, 11.354], [7.774, 3.055, 11.354], [-0.31, 1.5, 11.354], [-1.208, 6.167, 11.354], [6.876, 7.723, 11.354], [-2.107, 10.834, 11.354], [9.132, 4.174, 11.899], [4.641, 5.73, 11.899], [-4.342, 8.842, 11.899], [3.742, 10.397, 11.899], [0.15, 7.286, 11.899], [1.048, 2.618, 11.899], [5.539, 1.062, 11.899], [11.719, 1.392, 12.156], [2.737, 4.503, 12.157], [-1.754, 6.059, 12.157], [1.84, 9.169, 12.157], [-2.652, 10.726, 12.157], [6.331, 7.614, 12.157], [7.228, 2.948, 12.156], [4.623, 5.807, 13.984], [5.517, 1.134, 13.984], [0.139, 7.366, 13.984], [1.036, 2.696, 13.984], [9.117, 4.251, 13.984], [-4.358, 8.92, 13.984], [3.719, 10.47, 13.984]], "held_atoms": [0, 1, 2, 3, 4, 5, 6, 7, 8, 9, 10, 11, 12, 13, 14, 15, 16, 17, 18, 19, 20, 21, 22, 23, 24, 25, 26, 27, 28, 29, 30, 31, 32, 33, 34, 35, 36, 37, 38, 39, 40, 41, 42, 43, 44, 45, 46, 47, 48], "kicked_atoms": [147, 165], "direction_of_the_kick": [0, 0, 1], "moves_of_over_0.2_Å_by_the_end_of_the_trial_at_20.64_eV": {"O 97": [0.07, -0.03, 0.24], "O 102": [-0.06, -0.07, 0.27], "O 106": [0.0, 0.08, 0.26], "Al 120": [-0.01, 0.16, 0.3], "Al 124": [0.17, -0.12, 0.28], "O 132": [0.15, 0.34, 0.31], "O 134": [0.16, -0.03, 0.49], "O 142": [-0.12, -0.14, 0.34], "Al 147": [0.21, -0.03, 3.2], "H 156": [-0.3, 0.12, -0.12], "H 160": [0.08, 0.16, 0.41], "Cl 165": [0.02, -0.05, 4.34]}}, "notes_on_the_results": {"doubts": ["A kick of 15.65 eV already tears Cl off the Al, which stays. So the kick that the Al needs doesn't show how strongly it's held.", "At 19.56 eV, Al came clear with no moment, though it has an odd number of electrons when neutral. So it's probably an ion there, and the binding that remains, 2.90 eV (15% of the kick), includes the cost of making it neutral. As an ion, it may leave after a weaker kick."]}, "run_times": ["r²SCAN relaxation in VASP (168 atoms): 463 s on 32 vCPUs (AMD EPYC).", "single point in VASP (r²SCAN), 7 runs (166 to 168 atoms): 279 to 2,917 s each on 32 vCPUs (AMD EPYC, Intel Xeon).", "single points of a free atom or molecule in VASP, in several spin states (r²SCAN), 4 runs (1 to 2 atoms): 30 to 38 s each on 16 vCPUs (AMD EPYC, Intel Xeon).", "a leg of a r²SCAN trajectory in VASP, 15 runs (168 atoms): 1,531 to 7,559 s each on 32 vCPUs (AMD EPYC, Intel Xeon).", "single points in VASP (r²SCAN, r²SCAN+rVV10, PBEsol, RPBE), 2 runs (166 to 168 atoms): 203 to 503 s each on 32 vCPUs (AMD EPYC, Intel Xeon).", "single points of a free atom or molecule in VASP, in several spin states (r²SCAN, r²SCAN+rVV10, PBEsol, RPBE) (2 atoms): 52 s on 16 vCPUs (AMD EPYC).", "r²SCAN single point in VASP, with Bader's charges by critic2 (168 atoms): 152 s on 32 vCPUs (Intel Xeon).", "single points in VASP (r²SCAN, HSE06), 2 runs (166 to 168 atoms): 899 to 1,448 s each on 32 vCPUs (AMD EPYC, Intel Xeon).", "single points of a free atom or molecule in VASP, in several spin states (r²SCAN, HSE06) (2 atoms): 42 s on 16 vCPUs (AMD EPYC)."]}